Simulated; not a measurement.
{"material": "amorphous Hf₀.₆Sr₀.₄O₁.₆ on 4H-SiC", "family": "amorphous insulators on GaN and silicon carbide", "design": {"channel": "4H-SiC", "host": "Hf", "guest": "Sr", "share": 0.4, "nitrogen": 0}, "what": "one cell of amorphous Hf₀.₆Sr₀.₄O₁.₆", "formula": "Hf24Sr16O64", "method": "Quenched from the melt with the learned potential PET-MAD, which also gave the vibrations, and relaxed with its cell in r²SCAN (our DFT code). The gap with vibrations is from one snapshot, so its difference from the gap at rest is noisy. A gap is at Γ. It passes over one filled level for every 20 anions, and up to as many empty ones that are spread over fewer than ten atoms. The optical permittivity is from r²SCAN in VASP.", "check_against_measurements": {"summary": "Barriers for holes were compared with 18 photoemission values from three groups, mostly of simple oxides on GaN. A change of insulator within one group's values was 0.63 eV off, against 1.03 eV for predicting no change, but among the metal oxides alone it was hardly better than predicting no change. Barriers for electrons failed the same check (1.6 eV off, no better than no change), and oxynitrides, the interface's own dipole and the other properties are unchecked.", "properties": {"barrier for holes": {"bar": "missed, with an error in a change of 0.63 eV, where 0.5 was allowed and predicting no change gives 1.03", "least_change_taken_as_resolved": "0.65 eV"}}, "failed": {"barrier for electrons": "an error in a change of 1.63 eV, against a bar of 0.50 and 1.60 for predicting no change"}}, "known_limit": "Against 12 measured cases on GaN and SiC, ten of this method's conduction edges were within about 0.8 eV, as often high as low. MgO's was about 3 eV too low, and that of an oxide of Al and Ti 1.5 eV too high. So a change in the barrier for electrons between insulators was no better than predicting none.", "caveats": ["By our own rule, a cell is partly crystallised if its cations' strongest Bragg peak is over half a perfect crystal's. Glassy ones have 0.15 to 0.4 of it, and some lie between.", "The hybrid's gaps of these glasses can miss those of real films by about 2 eV either way. Silica's is 9.9 eV against a measured 8.9 (Afanas'ev and Stesmans, 2000), and MgO's barriers on GaN are 2.3 eV for holes and 0.1 for electrons, against a measured 1.2 and 2.8 (Supardan and colleagues, 2019)."], "quench_ps": 13.8, "partly_crystallised": false, "density_g_cm3": 6.701, "optical_permittivity_zz": 3.411, "gap_ev": {"r2scan": 4.328, "hse06": 5.324, "dielectric_dependent_pbe0": 6.452, "dielectric_dependent_pbe0_with_vibrations": 6.243}, "cations": {"Hf": {"anions_around": 5.542, "median_bond_angstrom": 2.067}, "Sr": {"anions_around": 6.375, "median_bond_angstrom": 2.585}}, "largest_force_left_ev_angstrom": 0.052, "structure_from_learned_potential": {"lattice_angstrom": [[11.867, 0.0, 0.0], [0.0, 11.867, 0.0], [0.0, 0.0, 11.867]], "sites_fractional": [["O", 0.2797, 0.0374, 0.1141], ["Hf", 0.4797, 0.7586, 0.9467], ["Hf", 0.661, 0.0331, 0.5028], ["O", 0.1388, 0.7164, 0.4573], ["Hf", 0.3153, 0.2149, 0.127], ["O", 0.5463, 0.8, 0.0939], ["O", 0.6554, 0.3413, 0.7922], ["Hf", 0.5338, 0.6357, 0.1758], ["O", 0.0237, 0.9066, 0.72], ["O", 0.8372, 0.4633, 0.6774], ["Hf", 0.5677, 0.5508, 0.445], ["O", 0.9742, 0.0582, 0.9532], ["O", 0.1703, 0.8987, 0.2849], ["O", 0.9622, 0.7585, 0.9638], ["Sr", 0.5185, 0.0356, 0.049], ["Hf", 0.0149, 0.8319, 0.3423], ["O", 0.5181, 0.922, 0.5895], ["O", 0.8974, 0.8744, 0.236], ["Hf", 0.083, 0.7911, 0.6042], ["O", 0.1488, 0.8945, 0.9336], ["O", 0.6969, 0.6312, 0.1645], ["Hf", 0.7961, 0.1194, 0.2499], ["O", 0.2057, 0.1602, 0.2877], ["Sr", 0.775, 0.8139, 0.061], ["O", 0.3162, 0.7135, 0.912], ["O", 0.5819, 0.3954, 0.5035], ["O", 0.0173, 0.9078, 0.4927], ["O", 0.2352, 0.3381, 0.84], ["O", 0.3913, 0.8665, 0.3054], ["O", 0.2283, 0.755, 0.6933], ["Hf", 0.9785, 0.9054, 0.8803], ["Sr", 0.0585, 0.3082, 0.2559], ["Sr", 0.3142, 0.1523, 0.8354], ["O", 0.9226, 0.6987, 0.4136], ["O", 0.7928, 0.4972, 0.9255], ["O", 0.4822, 0.1618, 0.7097], ["O", 0.9434, 0.4799, 0.2319], ["Sr", 0.922, 0.0573, 0.5963], ["O", 0.7166, 0.1711, 0.5961], ["Hf", 0.6458, 0.1821, 0.7502], ["Sr", 0.5255, 0.2708, 0.3373], ["O", 0.297, 0.0402, 0.4553], ["O", 0.7365, 0.5645, 0.4528], ["O", 0.9946, 0.6625, 0.6543], ["O", 0.4346, 0.1268, 0.2311], ["Sr", 0.341, 0.509, 0.8979], ["Hf", 0.2585, 0.7514, 0.3372], ["O", 0.9473, 0.1524, 0.2165], ["Sr", 0.7774, 0.338, 0.4855], ["Hf", 0.1139, 0.3601, 0.9418], ["Hf", 0.3126, 0.016, 0.2795], ["O", 0.5172, 0.1175, 0.4783], ["Hf", 0.0217, 0.5664, 0.3451], ["Sr", 0.1455, 0.7074, 0.0524], ["O", 0.7272, 0.2684, 0.2771], ["Hf", 0.3304, 0.6269, 0.6148], ["O", 0.3445, 0.7573, 0.4867], ["O", 0.1339, 0.5199, 0.9702], ["Sr", 0.9548, 0.5931, 0.8463], ["Sr", 0.7735, 0.4352, 0.1323], ["O", 0.4923, 0.5951, 0.0128], ["O", 0.8164, 0.2684, 0.0], ["O", 0.1647, 0.4775, 0.337], ["O", 0.7348, 0.044, 0.1076], ["Sr", 0.7491, 0.7507, 0.3315], ["Hf", 0.802, 0.0953, 0.9518], ["O", 0.1519, 0.2529, 0.0681], ["O", 0.0954, 0.699, 0.2504], ["Hf", 0.496, 0.824, 0.4395], ["O", 0.4125, 0.9117, 0.9096], ["O", 0.345, 0.3676, 0.1914], ["Hf", 0.8215, 0.3478, 0.852], ["Hf", 0.3299, 0.4702, 0.3214], ["Sr", 0.0798, 0.0381, 0.1211], ["Hf", 0.2709, 0.8612, 0.8275], ["Hf", 0.2199, 0.1978, 0.4586], ["Hf", 0.8598, 0.5914, 0.5696], ["O", 0.303, 0.9831, 0.7162], ["O", 0.3265, 0.3251, 0.4234], ["O", 0.9903, 0.3718, 0.8303], ["O", 0.8231, 0.178, 0.7938], ["Hf", 0.3994, 0.0599, 0.5962], ["O", 0.3949, 0.5402, 0.4759], ["O", 0.2864, 0.1956, 0.6152], ["Sr", 0.0708, 0.3909, 0.6322], ["O", 0.6403, 0.0922, 0.8915], ["O", 0.2292, 0.5055, 0.6374], ["O", 0.811, 0.927, 0.8973], ["O", 0.5213, 0.4903, 0.2862], ["Hf", 0.6457, 0.808, 0.6717], ["O", 0.9618, 0.4798, 0.4812], ["O", 0.4108, 0.2081, 0.998], ["O", 0.6325, 0.9105, 0.3868], ["O", 0.5654, 0.7059, 0.5556], ["Sr", 0.4082, 0.363, 0.6147], ["O", 0.0632, 0.2307, 0.4976], ["O", 0.7409, 0.9369, 0.623], ["Sr", 0.643, 0.5482, 0.7841], ["O", 0.5514, 0.6991, 0.3385], ["O", 0.5946, 0.7586, 0.8256], ["O", 0.7618, 0.6904, 0.6744], ["O", 0.7989, 0.0734, 0.4115], ["O", 0.44, 0.5601, 0.7229], ["O", 0.336, 0.6331, 0.2428]]}, "structure_after_r2scan": {"lattice_angstrom": [[12.067, -0.187, 0.449], [-0.187, 11.828, 0.347], [0.449, 0.347, 11.679]], "sites_fractional": [["O", 0.2961, 0.0604, 0.1005], ["Hf", 0.4703, 0.756, 0.9558], ["Hf", 0.6649, 0.0288, 0.4968], ["O", 0.1356, 0.7344, 0.4571], ["Hf", 0.3266, 0.236, 0.1209], ["O", 0.5514, 0.7958, 0.092], ["O", 0.6578, 0.3384, 0.7924], ["Hf", 0.5406, 0.63, 0.1785], ["O", 0.0304, 0.9204, 0.7184], ["O", 0.8465, 0.4578, 0.6782], ["Hf", 0.5573, 0.5504, 0.4534], ["O", 0.9797, 0.0643, 0.9508], ["O", 0.1787, 0.9105, 0.2808], ["O", 0.9599, 0.7493, 0.9523], ["Sr", 0.5308, 0.014, 0.0751], ["Hf", 0.0229, 0.835, 0.3418], ["O", 0.5159, 0.9153, 0.5828], ["O", 0.9194, 0.8708, 0.2252], ["Hf", 0.0814, 0.8014, 0.606], ["O", 0.1462, 0.8936, 0.9434], ["O", 0.7027, 0.6254, 0.1644], ["Hf", 0.8033, 0.1426, 0.2375], ["O", 0.2091, 0.1633, 0.2931], ["Sr", 0.7799, 0.8002, 0.0534], ["O", 0.3112, 0.7011, 0.9301], ["O", 0.5689, 0.3926, 0.5131], ["O", 0.0112, 0.9112, 0.4901], ["O", 0.2433, 0.3221, 0.8209], ["O", 0.3981, 0.8809, 0.2952], ["O", 0.2153, 0.7545, 0.7054], ["Hf", 0.9868, 0.9099, 0.8825], ["Sr", 0.084, 0.3203, 0.2433], ["Sr", 0.326, 0.1332, 0.8637], ["O", 0.9227, 0.6952, 0.4085], ["O", 0.7973, 0.4957, 0.919], ["O", 0.4854, 0.1529, 0.7161], ["O", 0.9752, 0.5009, 0.2059], ["Sr", 0.9166, 0.0596, 0.5957], ["O", 0.7155, 0.1572, 0.5993], ["Hf", 0.6435, 0.1789, 0.7575], ["Sr", 0.5276, 0.2771, 0.3406], ["O", 0.3079, 0.0376, 0.4556], ["O", 0.7255, 0.5684, 0.4566], ["O", 0.9737, 0.6785, 0.6461], ["O", 0.4384, 0.1475, 0.2215], ["Sr", 0.3448, 0.4834, 0.9327], ["Hf", 0.264, 0.7598, 0.3326], ["O", 0.9563, 0.1769, 0.2033], ["Sr", 0.7622, 0.3412, 0.4866], ["Hf", 0.1153, 0.339, 0.9202], ["Hf", 0.3123, 0.0278, 0.2765], ["O", 0.529, 0.1185, 0.4748], ["Hf", 0.0237, 0.5685, 0.34], ["Sr", 0.1201, 0.6774, 0.0529], ["O", 0.7309, 0.286, 0.2742], ["Hf", 0.3181, 0.6257, 0.627], ["O", 0.341, 0.7536, 0.4825], ["O", 0.1315, 0.4944, 0.9606], ["Sr", 0.9732, 0.5838, 0.8344], ["Sr", 0.7982, 0.4416, 0.1257], ["O", 0.5005, 0.5893, 0.0168], ["O", 0.8188, 0.2645, 0.9989], ["O", 0.16, 0.4822, 0.3645], ["O", 0.7415, 0.0463, 0.1159], ["Sr", 0.7537, 0.7533, 0.3296], ["Hf", 0.8083, 0.0961, 0.9498], ["O", 0.1654, 0.2478, 0.0583], ["O", 0.1124, 0.7063, 0.2516], ["Hf", 0.4944, 0.8266, 0.4302], ["O", 0.4042, 0.907, 0.9251], ["O", 0.3117, 0.3882, 0.1909], ["Hf", 0.8223, 0.35, 0.8406], ["Hf", 0.3244, 0.4746, 0.333], ["Sr", 0.0868, 0.0459, 0.1168], ["Hf", 0.2696, 0.8491, 0.8403], ["Hf", 0.2213, 0.1869, 0.4686], ["Hf", 0.85, 0.593, 0.5661], ["O", 0.3142, 0.9735, 0.7276], ["O", 0.3229, 0.3223, 0.428], ["O", 0.9925, 0.3646, 0.8184], ["O", 0.8217, 0.1816, 0.7875], ["Hf", 0.4057, 0.0598, 0.5991], ["O", 0.3854, 0.5356, 0.4893], ["O", 0.2905, 0.1805, 0.6196], ["Sr", 0.0561, 0.3914, 0.6091], ["O", 0.6417, 0.0867, 0.9052], ["O", 0.2001, 0.5179, 0.6463], ["O", 0.8215, 0.931, 0.8972], ["O", 0.5103, 0.4877, 0.2947], ["Hf", 0.6314, 0.7948, 0.661], ["O", 0.9377, 0.4731, 0.4671], ["O", 0.4107, 0.2762, 0.9806], ["O", 0.637, 0.9132, 0.3761], ["O", 0.5485, 0.7011, 0.5513], ["Sr", 0.3867, 0.3606, 0.6372], ["O", 0.0659, 0.2143, 0.5129], ["O", 0.7385, 0.9192, 0.6079], ["Sr", 0.6271, 0.5414, 0.8169], ["O", 0.5544, 0.7011, 0.3345], ["O", 0.5783, 0.7563, 0.8229], ["O", 0.7352, 0.6698, 0.6685], ["O", 0.8017, 0.0826, 0.3984], ["O", 0.4182, 0.5514, 0.7354], ["O", 0.3448, 0.6386, 0.249]]}, "run_times": ["r²SCAN and HSE06 on the channel's crystal in our DFT code (8 atoms): 8 s on 16 vCPUs (Intel Xeon).", "melt, quench and vibrations of the glass with PET-MAD, 6 runs (104 atoms): 1,737 to 2,028 s each on 4 vCPUs (AMD EPYC).", "r²SCAN relaxation of the glass in our DFT code, 6 runs (104 atoms): 332 to 779 s each on 16 vCPUs (Intel Xeon).", "levels of the glass in our DFT code, once with HSE06 and twice with dielectric-dependent PBE0, 6 runs (104 atoms): 710 to 1,059 s each on 16 vCPUs (Intel Xeon).", "melt and quench of the insulator on the channel with PET-MAD, 10 runs (271 atoms): 1,146 to 1,581 s each on 16 vCPUs (AMD EPYC).", "r²SCAN relaxation of the stack in our DFT code, 10 runs (367 atoms): 189 to 1,115 s each on 16 vCPUs (Intel Xeon)."]}